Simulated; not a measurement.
{"formula": "C7H7NO6Sr", "space_group": "P-1", "property": "Bader charges", "method": {"name": "r²SCAN+rVV10, with Bader's analysis of the density", "program": "our DFT code", "known_error": "In our tests on over 100 crystals, our DFT code's and VASP's mean charges of an element differed by 0.01 e in the median, and by about 0.3 e at most, in perchlorates, where our DFT code's match a calculation with all the electrons."}, "notes": ["Sites are numbered by element in the order of the structure's list, and are given only where an element's atoms differ by 0.05 e or more.", "A Bader charge is not an oxidation state: in a salt it's usually smaller, and in an alloy it also counts how the atoms share the space.", "Our own script averages the atoms' charges, and gives any maximum of the density on a bond between two like atoms of a non-metal or metalloid to those atoms.", "The remaining notes are on the crystal's structure and ground state.", "The gap in r²SCAN+rVV10 is typically 20 to 30% too narrow, by our tests."], "values": {"mean_charges_e": {"Sr": 1.71, "C": 0.64, "O": -1.29, "N": -1.32, "H": 0.41}, "charges_of_unlike_sites_e": {"C1": 1.73, "C2": -0.02, "C3": -0.02, "C4": 1.74, "C5": 0.53, "C6": -0.03, "C7": 0.55, "H1": 0.1, "H2": 0.13, "H3": 0.13, "H4": 0.63, "H5": 0.64, "H6": 0.61, "H7": 0.63}, "mean_basin_volumes_Å3": {"Sr": 16.8, "C": 8.7, "O": 16.9, "N": 15.7, "H": 3.3}}, "structure": {"cell": {"a": 7.656, "b": 7.966, "c": 8.036, "alpha": 88.43, "beta": 71.37, "gamma": 72.68}, "sites": [["Sr", "2i", 0.1929, 0.151, 0.369], ["C", "2i", 0.1304, 0.872, 0.1738], ["C", "2i", 0.1762, 0.6948, 0.0844], ["C", "2i", 0.1825, 0.6757, 0.9114], ["C", "2i", 0.2108, 0.4854, 0.6554], ["C", "2i", 0.211, 0.5436, 0.1752], ["C", "2i", 0.2239, 0.5077, 0.8353], ["C", "2i", 0.2608, 0.3639, 0.9358], ["O", "2i", 0.0275, 0.9023, 0.3335], ["O", "2i", 0.1325, 0.6229, 0.5915], ["O", "2i", 0.201, 0.9846, 0.0864], ["O", "2i", 0.2743, 0.3331, 0.5788], ["O", "2i", 0.3518, 0.8509, 0.4703], ["O", "2i", 0.4445, 0.9351, 0.7574], ["N", "2i", 0.2533, 0.3809, 0.1033], ["H", "2i", 0.1478, 0.7902, 0.8385], ["H", "2i", 0.2021, 0.5553, 0.3124], ["H", "2i", 0.2924, 0.2313, 0.8803], ["H", "2i", 0.2794, 0.7664, 0.5071], ["H", "2i", 0.3558, 0.9411, 0.8785], ["H", "2i", 0.3782, 0.9192, 0.6766], ["H", "2i", 0.4899, 0.7836, 0.4284]], "relaxed_in": "r²SCAN+rVV10", "starting_structure": "a measured one from the Crystallography Open Database"}, "ground_state": {"method": "r²SCAN+rVV10", "program": "our DFT code", "energy_above_hull_meV_per_atom": 145, "magnetic_order": "none"}, "run_times": {"this_property": ["Our DFT code, r²SCAN+rVV10 single point with Bader charges (44 atoms, 96 k-points): 36 s on 16 vCPUs (AMD EPYC)."]}}